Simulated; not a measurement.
{"formula": "Rh2Zn5Ga", "space_group": "Pbam", "property": "Bader charges", "method": {"name": "r²SCAN, with Bader's analysis of the density", "program": "our DFT code", "known_error": "In our tests on over 100 crystals, our DFT code's and VASP's mean charges of an element differed by 0.01 e in the median, and by about 0.3 e at most, in perchlorates, where our DFT code's match a calculation with all the electrons."}, "notes": ["Sites are numbered by element in the order of the structure's list, and are given only where an element's atoms differ by 0.05 e or more.", "A Bader charge is not an oxidation state: in a salt it's usually smaller, and in an alloy it also counts how the atoms share the space.", "Our own script averages the atoms' charges, and gives any maximum of the density on a bond between two like atoms of a non-metal or metalloid to those atoms.", "Electrons between the atoms, as in an electride, count as an atom's unless the density has a maximum there."], "structure": {"cell": {"a": 5.329, "b": 10.631, "c": 3.85}, "sites": [["Rh", "4g", 0.2103, 0.3907, 0], ["Zn", "2b", 0, 0, 0.5], ["Zn", "4g", 0.2119, 0.138, 0], ["Zn", "4h", 0.0386, 0.7533, 0.5], ["Ga", "2d", 0, 0.5, 0.5]], "relaxed_in": "r²SCAN", "starting_structure": "a calculated one from the Alexandria database"}, "values": {"mean_charges_e": {"Rh": -0.7, "Zn": 0.21, "Ga": 0.37}, "charges_of_unlike_sites_e": {"Zn1": 0.22, "Zn2": 0.24, "Zn3": 0.17}, "mean_basin_volumes_Å3": {"Rh": 17.4, "Zn": 12.4, "Ga": 12.5}}, "ground_state": {"method": "r²SCAN", "program": "our DFT code", "energy_above_hull_meV_per_atom": 43, "magnetic_order": "none"}, "run_times": {"this_property": ["Our DFT code, r²SCAN single point with Bader charges (16 atoms, 420 k-points): 13 s on 16 vCPUs (AMD EPYC)."]}}